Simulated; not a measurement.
{"formula": "Rb2KPbBr6", "space_group": "P2_1/c", "property": "electric field gradients and quadrupole couplings", "method": {"name": "r²SCAN+rVV10", "program": "dft", "known_error": "In our tests on 74 crystals, none a known magnet or with a U, 83 quadrupole couplings lay typically 10% from the measured ones, but small ones can be far off, and in four salts with nearly degenerate d orbitals Fe's Mössbauer splittings were mostly 1.6 to 3 times too large."}, "notes": ["The gradients are for atoms at rest. Vzz is the tensor's principal value of largest size. A coupling is the size of eQVzz/h, for the isotope's tabulated quadrupole moment Q (Stone, IAEA, INDC(NDS)-0833, 2021). A site's number counts its element's sites in the structure's order.", "Spin–orbit coupling is left out, which can move the gradients at and beside Pb. In our tests it moved some heavy elements' by next to nothing, and Bi's in Bi₂Se₃ by over half.", "We haven't compared a gradient at Pb with measurement, so the known error doesn't cover it.", "The gradients are those of the magnetic state, whose order, uneven filling of the orbitals or slight distortion can give a site a gradient or an asymmetry that the structure's symmetry forbids. Where it makes a site's atoms differ, the largest is given. An NQR line leaves out the hyperfine field of that order, which would split it.", "The remaining notes are on the crystal's structure and ground state.", "r²SCAN+rVV10 can choose the wrong magnetic order, or give one to a crystal that really has none."], "caution": "The crystal's structure or ground state is in some doubt; see the notes after the results.", "structure": {"cell": {"a": 7.637, "b": 8.545, "c": 13.589, "beta": 123.34}, "sites": [["Rb", "4e", 0.2116, 0.0948, 0.7523], ["K", "2a", 0, 0, 0], ["Pb", "2d", 0.5, 0, 0.5], ["Br", "4e", 0.1353, 0.1705, 0.4473], ["Br", "4e", 0.2798, 0.7067, 0.4412], ["Br", "4e", 0.3827, 0.0349, 0.2629]], "relaxed_in": "r²SCAN+rVV10", "starting_structure": "a calculated one from the Alexandria database"}, "values": {"sites": {"Rb": {"Vzz_1e21_V_per_m2": -1.82, "asymmetry": 0.53, "isotope": "87Rb", "quadrupole_coupling_size_MHz": 5.87, "highest_NQR_line_MHz": 3.07}, "K": {"Vzz_1e21_V_per_m2": 0.64, "asymmetry": 0.13, "isotope": "39K", "quadrupole_coupling_size_MHz": 0.93, "highest_NQR_line_MHz": 0.467}, "Pb": {"Vzz_1e21_V_per_m2": 3.33, "asymmetry": 0.33}, "Br1": {"Vzz_1e21_V_per_m2": 25.7, "asymmetry": 0.03, "Vzz_axis": "towards a neighbouring Pb", "isotope": "79Br", "quadrupole_coupling_size_MHz": 191, "highest_NQR_line_MHz": 95.8}, "Br2": {"Vzz_1e21_V_per_m2": 25.1, "asymmetry": 0.13, "Vzz_axis": "towards a neighbouring Pb", "isotope": "79Br", "quadrupole_coupling_size_MHz": 188, "highest_NQR_line_MHz": 94.1}, "Br3": {"Vzz_1e21_V_per_m2": 26.1, "asymmetry": 0.13, "Vzz_axis": "towards a neighbouring Pb", "isotope": "79Br", "quadrupole_coupling_size_MHz": 195, "highest_NQR_line_MHz": 97.8}}}, "ground_state": {"method": "r²SCAN+rVV10", "program": "dft", "energy_above_hull_meV_per_atom": 58, "magnetic_order": "antiferromagnetic", "kind_of_order_is_decided_in_this_method": false}, "notes_on_the_results": {"notes": ["By Löwdin's projections, Br1's p orbital along the axis of Vzz holds 1.66 electrons, and the two across it 1.94 each on average; Br2's p orbital along the axis of Vzz holds 1.68 electrons, and the two across it 1.94 each on average; Br3's p orbital along the axis of Vzz holds 1.66 electrons, and the two across it 1.94 each on average. These counts move charge from anions to cations, so they compare only between sites with like neighbours, and to about 0.03 electron. In our tests such counts followed large changes of a gradient, but not always those of about 10%.", "The remaining notes are on the crystal's structure and ground state.", "The magnetic order is undecided, since the lowest states are too close to rank with confidence. The spins lie 7.6 Å or more apart and hardly couple, so they would be paramagnetic at all but the lowest temperatures.", "The gap depends on the order: in r²SCAN+rVV10 and on the same k-points, another state, with a net moment of 1.0 μB per formula unit, has a gap that is 0.18 eV narrower.", "The ground state's band edges weren't searched for again with spin–orbit coupling, so its gap with that may be too wide.", "In r²SCAN+rVV10, a gap as narrow as this crystal's is often half the real one, or less.", "By the formula's charges, its Pb has a partly filled s shell, so in the real crystal those ions may split into two valences, and have no moments. In our tests the lowest forms of BaBiO₃, SrBiO₃ and BiO₂ had two Bi sites and no moments."]}, "run_times": {"this_property": ["r²SCAN+rVV10 single point with electric field gradients (40 atoms, 32 k-points, spin-polarised): 2.2 min on 16 vCPUs (Intel Xeon).", "r²SCAN+rVV10 single point (40 atoms, 32 k-points, spin-polarised): 72 s on 16 vCPUs (AMD EPYC).", "Together these used 54 vCPU-minutes."]}}